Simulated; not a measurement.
{"formula": "Rb2La2CeS6", "space_group": "C2/m", "property": "electric field gradients and quadrupole couplings", "method": {"name": "r²SCAN+rVV10", "program": "dft", "known_error": "In our tests on 74 crystals, 83 quadrupole couplings of various elements lay typically 10% from the measured ones, and within 25% four times in five, though small ones can be far off."}, "notes": ["The gradients are for atoms at rest. Vzz is the tensor's principal value of largest size. A coupling is the size of eQVzz/h, for the isotope's tabulated quadrupole moment Q (Stone, IAEA, INDC(NDS)-0833, 2021). A site's number counts its element's sites in the structure's order.", "Spin–orbit coupling is left out, which can move the gradients at and beside Ce. In our tests it moved some heavy elements' by next to nothing, and Bi's in Bi₂Se₃ by over half.", "The remaining notes are on the crystal's structure and ground state.", "r²SCAN leaves the 4f electron of trivalent Ce at the Fermi level, which can make an insulator a metal. A partly filled 4f shell has several states in r²SCAN, and a calculation can end in one that is up to 0.1 eV per atom above the lowest.", "The gap in r²SCAN+rVV10 is typically 20 to 30% too narrow, by our tests."], "caution": "The crystal's structure or ground state is in some doubt; see the notes after the results.", "values": {"sites": {"Rb": {"Vzz_1e21_V_per_m2": -4.24, "asymmetry": 0.12, "isotope": "87Rb", "quadrupole_coupling_size_MHz": 13.7, "highest_NQR_line_MHz": 6.87}, "La": {"Vzz_1e21_V_per_m2": 8.23, "asymmetry": 0.01, "Vzz_axis": "at 62° to its shortest bond (to S)", "isotope": "139La", "quadrupole_coupling_size_MHz": 41.0, "highest_NQR_line_MHz": 8.78}, "Ce": {"Vzz_1e21_V_per_m2": 7.38, "asymmetry": 0.19}, "S1": {"Vzz_1e21_V_per_m2": 0.62, "asymmetry": 0.15, "isotope": "33S", "quadrupole_coupling_size_MHz": 1.05, "highest_NQR_line_MHz": 0.526}, "S2": {"Vzz_1e21_V_per_m2": 0.98, "asymmetry": 0.52, "isotope": "33S", "quadrupole_coupling_size_MHz": 1.65, "highest_NQR_line_MHz": 0.859}}}, "structure": {"cell": {"a": 7.33, "b": 12.587, "c": 8.052, "beta": 107.76}, "sites": [["Rb", "4g", 0, 0.1699, 0], ["La", "4h", 0, 0.3345, 0.5], ["Ce", "2c", 0, 0, 0.5], ["S", "4i", 0.2489, 0, 0.308], ["S", "8j", 0.2225, 0.1607, 0.6916]], "relaxed_in": "r²SCAN+rVV10", "starting_structure": "a calculated one from the Alexandria database"}, "ground_state": {"method": "r²SCAN+rVV10", "program": "dft", "energy_above_hull_meV_per_atom": 54, "magnetic_order": "none"}, "notes_on_the_results": {"notes": ["The remaining notes are on the crystal's structure and ground state.", "Its Ce comes out tetravalent, with no moment, which is doubtful in a compound without N, O, F or Cl: in our tests Ce was trivalent in all 30 such compounds that had a gap and a measured structure, though most of their formulas ask for that. So the real crystal, if it exists, may have moments on Ce, and then a narrower gap or none, whatever the method's usual error."]}, "run_times": {"this_property": ["r²SCAN+rVV10 single point with electric field gradients (11 atoms, 5×5×5 k-mesh): 14 s on 16 vCPUs (AMD EPYC)."]}}